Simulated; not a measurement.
{"formula": "Mg3RhBi", "space_group": "Pmma", "property": "Bader charges", "method": {"name": "r²SCAN, with Bader's analysis of the density", "program": "our DFT code", "known_error": "In our tests on over 100 crystals, our DFT code's and VASP's mean charges of an element differed by 0.01 e in the median, and by about 0.3 e at most, in perchlorates, where our DFT code's match a calculation with all the electrons."}, "notes": ["A Bader charge is not an oxidation state: in a salt it's usually smaller, and in an alloy it also counts how the atoms share the space.", "Our own script averages the atoms' charges, and gives any maximum of the density on a bond between two like atoms of a non-metal or metalloid to those atoms.", "Electrons between the atoms, as in an electride, count as an atom's unless the density has a maximum there.", "The values leave out spin–orbit coupling."], "values": {"mean_charges_e": {"Mg": 1.47, "Rh": -3.0, "Bi": -1.4}, "mean_basin_volumes_Å3": {"Mg": 7.8, "Rh": 40.7, "Bi": 44.1}}, "structure": {"cell": {"a": 8.648, "b": 3.133, "c": 7.999}, "sites": [["Mg", "2e", 0.25, 0, 0.0419], ["Mg", "4i", 0.0359, 0, 0.7329], ["Rh", "2b", 0, 0.5, 0], ["Bi", "2f", 0.25, 0.5, 0.4697]], "relaxed_in": "r²SCAN", "starting_structure": "a calculated one from the Alexandria database"}, "ground_state": {"method": "r²SCAN", "program": "our DFT code", "energy_above_hull_meV_per_atom": 107, "magnetic_order": "none"}, "run_times": {"this_property": ["Our DFT code, r²SCAN single point with Bader charges (10 atoms, 384 k-points): 24 s on 4 vCPUs (AMD EPYC)."]}}